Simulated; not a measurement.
{"formula": "Li4NiV3(PO4)4", "space_group": "Pm", "property": "magnetic ground state among collinear orders", "method": {"name": "r²SCAN+U (U = 2.4 eV on Ni and 1 eV on V)", "program": "dft", "known_error": "On oxides and halides with a U in our tests, it told rightly whether a magnet has a net moment or is an antiferromagnet in 158 of 184, missed measured ordered moments by 0.3 μB on average, and gave an order to 10 of 11 that really have none. Its competing phases and elements may have used any of our builds. Put on one zero, their energies agreed within 0.13 meV per atom in nine of ten, but about one magnetic run in fifty ended in another state."}, "notes": ["The moments are spins alone, and a site's is that within a sphere whose radius is about 0.4 of its atom's shortest bond.", "A label such as V1 counts that element's sites, in the structure's order.", "In our tests on oxides, the gap in r²SCAN with a U missed measured ones by 0.5 eV on average, and was about as often too wide as too narrow."], "caution": "Some of these results are doubtful; see the notes after them.", "structure": {"cell": {"a": 4.693, "b": 5.969, "c": 10.26, "beta": 90.07}, "sites": [["Li", "2c", 0, 0.2494, 0], ["Li", "2c", 0.4984, 0.2503, 0.5067], ["Ni", "1a", 0.0187, 0, 0.7288], ["V", "1a", 0.4815, 0, 0.2313], ["V", "1b", 0.5187, 0.5, 0.7769], ["V", "1b", 0.9793, 0.5, 0.2785], ["P", "1a", 0.5885, 0, 0.9089], ["P", "1a", 0.9124, 0, 0.4179], ["P", "1b", 0.0842, 0.5, 0.5967], ["P", "1b", 0.4098, 0.5, 0.0939], ["O", "1a", 0.2365, 0, 0.412], ["O", "1a", 0.2638, 0, 0.9017], ["O", "1a", 0.7047, 0, 0.0493], ["O", "1a", 0.7932, 0, 0.5577], ["O", "1b", 0.2091, 0.5, 0.458], ["O", "1b", 0.2886, 0.5, 0.9546], ["O", "1b", 0.734, 0.5, 0.0985], ["O", "1b", 0.76, 0.5, 0.5986], ["O", "2c", 0.2195, 0.2935, 0.6676], ["O", "2c", 0.2719, 0.2949, 0.1641], ["O", "2c", 0.7298, 0.204, 0.8392], ["O", "2c", 0.7732, 0.2044, 0.3473]], "relaxed_in": "r²SCAN+U (U = 2.4 eV on Ni and 1 eV on V)", "starting_structure": "a calculated one from the Materials Project"}, "values": {"magnetic_order": "ferrimagnetic", "kind_of_order_is_decided_in_this_method": false, "net_moment_μB_per_formula_unit": 1.0, "magnetisation_T": 0.041, "site_moments_μB": {"Ni": -1.71, "V1": 2.28, "V2": 2.26, "V3": -2.28}, "list_of_orders": [{"order": "spins opposed in all of the V1–V3 pairs at 3.83 Å, all of the Ni–V2 pairs at 3.83 Å, all of the Ni–V3 pairs at 5.50 Å and none of the V1–V2 pairs at 5.54 Å", "energy_meV_per_magnetic_atom": -14.7}, {"order": "the ground state's order (spins opposed in all of the V1–V3 pairs at 3.83 Å, all of the Ni–V2 pairs at 3.83 Å, none of the Ni–V3 pairs at 5.50 Å and none of the V1–V2 pairs at 5.54 Å)", "energy_meV_per_magnetic_atom": -14.6}, {"order": "spins opposed in all of the V1–V3 pairs at 3.83 Å, all of the Ni–V2 pairs at 3.83 Å, all of the Ni–V3 pairs at 5.50 Å and all of the V1–V2 pairs at 5.54 Å", "energy_meV_per_magnetic_atom": -14.5}, {"order": "Ni opposed to V (spins opposed in none of the V1–V3 pairs at 3.83 Å, all of the Ni–V2 pairs at 3.83 Å, all of the Ni–V3 pairs at 5.50 Å and none of the V1–V2 pairs at 5.54 Å)", "energy_meV_per_magnetic_atom": -12.7}, {"order": "parallel spins", "energy_meV_per_magnetic_atom": 0}]}, "ground_state": {"method": "r²SCAN+U", "program": "dft", "energy_above_hull_meV_per_atom": 32}, "notes_on_the_results": {"notes": ["By their coarse meshes of k-points, the list's energies can be several meV off.", "The lowest calculated mixture of competing phases rests on the fitted energy of Ni, with which that metal's compounds are usually off by 0.1 eV for each of its atoms, and seldom by over 0.3. Alloys and other metal-rich compounds of Ni are left out in r²SCAN+U, and one of them might lower the mixture.", "The magnetic order is undecided, since the lowest states are too close to rank with confidence. One of them has opposed spins and no net moment, and the values are for another. Spins are opposed in all of the V1–V3 pairs at 3.83 Å and in all of the Ni–V2 pairs at 3.83 Å.", "No state is clearly lower than this one, of those found from 35 collinear starts. The list's distances and energies, per Ni or V atom, are from rougher runs with fewer k-points, on the structure relaxed from parallel spins. With the two compared states relaxed and with the full k-points, this state lies 15.2 meV per Ni or V atom below parallel spins. The list leaves out further states, from −14.4 up."]}}